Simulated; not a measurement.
{"material": "ZnO with Mg on 50% of the cation sites, as a (0001) film at -3% biaxial strain", "wanted": "its permittivity, stiffness and piezoelectric constants", "series": ["ZnO with n Mg on cation sites, in a cell of 48 formula units, as a film at -3% strain: the number n changes", "ZnO with 24 Mg on cation sites, in a cell of 48 formula units, as a film: the strain changes"], "method": "Plane-wave PAW DFT in our DFT code, at 0 K, in a neutral periodic cell of 48 formula units, Zn24Mg24O48, with a smooth cutoff centred at 570 eV (510 in HSE06). Structures were searched with the learned potential PET-MAD, and relaxed on the forces of r²SCAN+rVV10. The cations are in one fixed quasi-random arrangement. The film is a bulk cell with no surfaces, whose plane is held at this strain from the same composition's stress-free wurtzite phase (positive is tensile). Its height is free. Values in r²SCAN, PBEsol and LDA are each relaxed again in that functional, on its own lattice. Gaps are between the last filled and the first empty level on four k-points that include Γ, after a search for lower electronic states, and HSE06's are on the r²SCAN+rVV10 structures. Optical permittivities and Born charges are by perturbation theory, on k-points that our DFT code refines. The ions' harmonic response, the stiffness and the Berry phases are by finite differences on a shifted 2×2×2 k-mesh.", "definitions": "Permittivities are relative and at fixed strain, stiffnesses are at fixed field, and piezoelectric constants are the proper ones. All are those of one domain, with no part from moving walls, hopping defects or a change of phase. Axis 3 is c, from a cation to the anion that it bonds along c, and the tensors are averaged about it. d33f = e33/C33 and e31f = e31 − e33·C13/C33 are a clamped film's, kt² = e33²/(e33² + ε₀·ε33·C33), and the sound speed is the longitudinal one at open circuit. Stiffnesses are the slopes of the stress in the strained state, and C13 is that of σ3. The effective polar frequency is that at which one vibration with all the Born charges' strength would give the ions' part of the permittivity. The shifts are means along axis 3, for a field or a strain along it, and linearity is tested only there. Coordinations are Hoppe's effective ones.", "known_errors": ["Mean errors of r²SCAN+rVV10 against measurements at room temperature, with marks that were set beforehand: undoped wurtzites' stiffness, 5% on 15 values (mark 10%); undoped wurtzites' piezoelectric constants, 17% on 6 values (mark 20%); undoped wurtzites' static permittivity, 8% on 5 values (mark 15%); d33 in wurtzite alloys other than AlScN, 57% on 4 values (mark 30%), which misses; their gain in d33, 37% on 6 changes with doping (mark 50%); wurtzites' optical permittivity, 12% on 11 values (mark 10%) and 37% on 5 changes with doping (mark 50%), which misses.", "For ZnO and its alloys alone, the sizes were off by these amounts: static permittivity +12 to +18% (2 values); constants e +9 to +43% (3 values); constants d +71 to +122% (2 values); stiffness −19 to +14% (5 values); optical permittivity +13 to +20% (7 values).", "Most alloys' measured values are films' or resonators', and laboratories differ by up to about half, so that error may not all be the method's. Strained films, GaN's piezoelectric constants and hosts other than AlN, GaN and ZnO weren't checked against measurements.", "Against denser k-meshes, in three alloys, the semilocal permittivities, stiffnesses and e33 moved by 0.2% at most, and the shears' e by under 2%.", "In 8 polar cells VASP, along our DFT code's patterns of shifts, differed on average by 12.6% in the ions' part of ε33, 1.2% in e33 and 0.3% in C33.", "In 12 nitride alloys, the standard deviation between two or three quasi-random arrangements was 0 to 8% in e33, 1 to 12% in d33f and 0 to 5% in ε33."], "phases": {"wurtzite": {"static_permittivity_33": {"r²SCAN+rVV10": 7.05, "r²SCAN": 7.13, "PBEsol": 7.68, "LDA": 7.26}, "static_permittivity_11": {"r²SCAN+rVV10": 6.45, "r²SCAN": 6.48, "PBEsol": 7.02, "LDA": 6.71}, "optical_permittivity_33": {"r²SCAN+rVV10": 3.5, "r²SCAN": 3.48, "PBEsol": 3.87, "LDA": 3.79}, "optical_permittivity_11": {"r²SCAN+rVV10": 3.38, "r²SCAN": 3.36, "PBEsol": 3.73, "LDA": 3.66}, "e33_C_per_m2": {"r²SCAN+rVV10": 1.08, "r²SCAN": 1.04, "PBEsol": 1.03, "LDA": 1.1}, "e31_C_per_m2": {"r²SCAN+rVV10": -0.76, "r²SCAN": -0.74, "PBEsol": -0.75, "LDA": -0.77}, "e15_C_per_m2": {"r²SCAN+rVV10": -0.62, "r²SCAN": -0.6, "PBEsol": -0.6, "LDA": -0.64}, "d33f_pm_per_V": {"r²SCAN+rVV10": 4.26, "r²SCAN": 4.11, "PBEsol": 4.28, "LDA": 4.2}, "e31f_C_per_m2": {"r²SCAN+rVV10": -1.24, "r²SCAN": -1.19, "PBEsol": -1.2, "LDA": -1.27}, "thickness_coupling_kt2_percent": {"r²SCAN+rVV10": 6.9, "r²SCAN": 6.3, "PBEsol": 6.1, "LDA": 6.7}, "C33_GPa": {"r²SCAN+rVV10": 254, "r²SCAN": 253, "PBEsol": 241, "LDA": 262}, "C11_GPa": {"r²SCAN+rVV10": 219, "r²SCAN": 219, "PBEsol": 207, "LDA": 222}, "C12_GPa": {"r²SCAN+rVV10": 133, "r²SCAN": 130, "PBEsol": 125, "LDA": 137}, "C13_GPa": {"r²SCAN+rVV10": 113, "r²SCAN": 109, "PBEsol": 106, "LDA": 118}, "C44_GPa": {"r²SCAN+rVV10": 35, "r²SCAN": 37, "PBEsol": 34, "LDA": 35}, "sound_speed_along_c_km_per_s": {"r²SCAN+rVV10": 7.84, "r²SCAN": 7.82, "PBEsol": 7.64, "LDA": 7.84}, "gap_eV": {"r²SCAN+rVV10": 2.42, "r²SCAN": 2.46, "PBEsol": 1.83, "LDA": 1.95, "HSE06": 3.71}, "lattice_constants_A": {"r²SCAN+rVV10": [3.15, 5.293], "r²SCAN": [3.156, 5.305], "PBEsol": [3.157, 5.313], "LDA": [3.119, 5.254]}, "what_explains_them_in_r²SCAN+rVV10": {"c_over_a": 1.68, "mean_u": 0.3701, "least_and_most_buckling_of_a_column_A": [0.68, 0.69], "volume_per_cation_site_A3": 22.74, "density_g_per_cm3": 4.443, "by_element": {"Zn": {"coordination": 4.0, "bond_A": 1.955, "bader_charge_e": 1.27, "born_charge_11_33_e": [1.93, 2.05], "shift_against_O_pm_per_MV_per_cm": 0.25, "shift_against_O_pm_per_percent_of_strain": 1.09}, "Mg": {"coordination": 4.0, "bond_A": 1.941, "bader_charge_e": 1.73, "born_charge_11_33_e": [1.87, 1.92], "shift_against_O_pm_per_MV_per_cm": 0.2, "shift_against_O_pm_per_percent_of_strain": 1.12}, "O": {"coordination": 4.0, "bond_A": 1.948, "bader_charge_e": -1.5, "born_charge_11_33_e": [-1.9, -1.98]}}, "mean_stress_in_the_plane_GPa": -6.9, "effective_polar_frequency_11_33_per_cm": [482, 466], "ions'_part_of_the_permittivity_33": {"linear": 3.55, "between fields of ±1 MV/cm": 3.55}, "with_the_ions_clamped": {"e33_C_per_m2": -0.47, "C33_GPa": 334}, "ions'_part_of_e33_C_per_m2": {"linear": 1.56, "between strains of ±0.5%": 1.56}}}}, "changes": {"from": "ZnO with Mg on 50% of the cation sites, as a (0001) film at 0% biaxial strain", "the wurtzite phase's static permittivity along c": {"r²SCAN+rVV10": -0.71, "r²SCAN": -0.69, "PBEsol": -0.75, "LDA": -0.71, "methods_agree_on_the_sign": "yes"}, "the wurtzite phase's e33, in C/m²": {"r²SCAN+rVV10": -0.46, "r²SCAN": -0.44, "PBEsol": -0.45, "LDA": -0.46, "methods_agree_on_the_sign": "yes"}, "the wurtzite phase's d33 with its plane clamped, in pm/V": {"r²SCAN+rVV10": -4.21, "r²SCAN": -3.98, "PBEsol": -4.22, "LDA": -4.11, "methods_agree_on_the_sign": "yes"}, "the wurtzite phase's thickness coupling kt², in %": {"r²SCAN+rVV10": -9.1, "r²SCAN": -8.4, "PBEsol": -8.3, "LDA": -8.8, "methods_agree_on_the_sign": "yes"}, "the wurtzite phase's C33, in GPa": {"r²SCAN+rVV10": 72, "r²SCAN": 70, "PBEsol": 67, "LDA": 74, "methods_agree_on_the_sign": "yes"}}, "r²SCAN+rVV10_structure_of_the_wurtzite_phase": {"cell_A": [[9.449, 0.0, 0.0], [0.0, 10.911, 0.0], [0.0, 0.0, 10.586]], "fractional_positions": {"Zn": "0.9994 0.9979 0.9997; 0.1686 0.2494 0.0001; 0.0012 0.0005 0.5008; 0.1647 0.2516 0.5000; 0.9998 0.1676 0.7502; 0.1687 0.4166 0.7515; 0.0004 0.6655 0.2483; 0.9993 0.4984 0.5001; 0.0011 0.6668 0.7514; 0.3337 0.1673 0.2507; 0.4992 0.4165 0.2504; 0.5017 0.2507 0.5018; 0.5002 0.9165 0.2504; 0.4978 0.9171 0.7523; 0.8324 0.2493 0.0019; 0.6655 0.0002 0.5009; 0.8334 0.2492 0.5001; 0.6662 0.1673 0.7514; 0.8336 0.4171 0.7509; 0.6650 0.4999 0.0002; 0.8325 0.9153 0.2500; 0.6694 0.5004 0.4998; 0.8331 0.7478 0.5006; 0.6672 0.6676 0.7515", "Mg": "0.9992 0.1653 0.2470; 0.1675 0.4165 0.2485; 0.9996 0.4985 0.9984; 0.1664 0.7499 0.9999; 0.1652 0.9158 0.2509; 0.1651 0.7495 0.5002; 0.1660 0.9171 0.7497; 0.3319 0.0020 0.0002; 0.4999 0.2521 0.9988; 0.3334 0.0014 0.4996; 0.3337 0.1665 0.7490; 0.5021 0.4178 0.7489; 0.3352 0.5006 0.9999; 0.4989 0.7505 0.9993; 0.3339 0.6668 0.2520; 0.3326 0.4998 0.5006; 0.5014 0.7498 0.5007; 0.3322 0.6663 0.7512; 0.6684 0.9995 0.9983; 0.6650 0.1657 0.2494; 0.8327 0.4167 0.2475; 0.8352 0.7498 0.9977; 0.6672 0.6678 0.2489; 0.8328 0.9180 0.7482", "O": "0.0002 0.9990 0.1851; 0.1654 0.2499 0.1855; 0.0000 0.1664 0.4319; 0.1676 0.4176 0.4330; 0.9997 0.0001 0.6859; 0.1674 0.2499 0.6851; 0.0000 0.1664 0.9357; 0.1680 0.4175 0.9368; 0.0001 0.4977 0.1830; 0.1685 0.7501 0.1852; 0.0003 0.6659 0.4342; 0.1682 0.9159 0.4356; 0.0011 0.4997 0.6853; 0.1676 0.7509 0.6852; 0.0009 0.6653 0.9368; 0.1681 0.9160 0.9347; 0.3312 0.9996 0.1852; 0.5005 0.2498 0.1832; 0.3335 0.1675 0.4362; 0.4998 0.4177 0.4361; 0.3315 0.0007 0.6846; 0.4994 0.2513 0.6868; 0.3354 0.1669 0.9335; 0.4991 0.4170 0.9332; 0.3326 0.5012 0.1849; 0.4997 0.7489 0.1847; 0.3334 0.6669 0.4373; 0.4986 0.9161 0.4361; 0.3355 0.5007 0.6853; 0.4987 0.7497 0.6857; 0.3329 0.6669 0.9360; 0.4992 0.9177 0.9380; 0.6665 0.0003 0.1831; 0.8321 0.2493 0.1871; 0.6664 0.1663 0.4335; 0.8337 0.4156 0.4321; 0.6657 0.0001 0.6861; 0.8329 0.2504 0.6846; 0.6653 0.1662 0.9367; 0.8330 0.4163 0.9357; 0.6668 0.5010 0.1857; 0.8331 0.7491 0.1823; 0.6659 0.6671 0.4331; 0.8332 0.9162 0.4356; 0.6676 0.5009 0.6847; 0.8341 0.7511 0.6858; 0.6666 0.6681 0.9369; 0.8325 0.9154 0.9326"}}, "run_times": ["one phase's search with PET-MAD, and its r²SCAN+rVV10 relaxations in our DFT code (96 atoms): 93 s on 4 vCPUs (AMD EPYC).", "one phase's search with PET-MAD, and its r²SCAN+rVV10 relaxations in our DFT code (96 atoms): 87 s on 8 vCPUs (AMD EPYC).", "one phase's r²SCAN+rVV10 relaxations in our DFT code as a clamped film, with starts and steps from PET-MAD (96 atoms): 66 s on 8 vCPUs (AMD EPYC).", "r²SCAN+rVV10 relaxations and responses to fields and strains, for 1 phase, in our DFT code (96 atoms): 115 s on one H200.", "the phases relaxed again in r²SCAN, in our DFT code, with steps from PET-MAD (96 atoms): 83 s on 8 vCPUs (AMD EPYC).", "r²SCAN relaxations and responses to fields and strains, for 1 phase, in our DFT code (96 atoms): 72 s on one H200.", "the phases relaxed again in PBEsol, in our DFT code, with steps from PET-MAD (96 atoms): 73 s on 8 vCPUs (AMD EPYC).", "PBEsol relaxations and responses to fields and strains, for 1 phase, in our DFT code (96 atoms): 69 s on one H200.", "the phases relaxed again in LDA, in our DFT code, with steps from PET-MAD (96 atoms): 69 s on 8 vCPUs (AMD EPYC).", "LDA relaxations and responses to fields and strains, for 1 phase, in our DFT code (96 atoms): 61 s on one H200.", "HSE06 single points in our DFT code, with a search for lower electronic states (96 atoms): 15 s on one H200."]}